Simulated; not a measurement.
{"formula": "C6H14Cl2N2O2Pt", "space_group": "Pc", "property": "spin–orbit splittings at the band edges", "method": {"name": "r²SCAN with spin–orbit coupling", "program": "dft", "known_error": "In our tests on 11 semiconductors with no atom heavier than tellurium, r²SCAN's split-off energies were typically 5% under the measured ones (in Carrier and Wei, arXiv:cond-mat/0403409), while its gaps are usually too narrow, and its spin splittings have had only one test against measurement (Sakano et al., arXiv:1205.3005)."}, "notes": ["The bands, and so the gap, were made self-consistent with spin–orbit coupling, with no atom moved.", "Coordinates of k are in the reciprocal axes of the conventional cell.", "The remaining notes are on the crystal's structure and ground state.", "In a crystal of molecules, the gap in r²SCAN+rVV10 was typically 35 to 45% narrower than by G₀W₀ in our tests.", "With spin–orbit coupling a gap in r²SCAN+rVV10 is usually too narrow, so it needn't be nearer the real one than the gap without."], "caution": "The crystal's structure or ground state is in some doubt; see the notes after the results.", "structure": {"cell": {"a": 4.238, "b": 10.364, "c": 12.509, "beta": 103.48}, "sites": [["N", "2a", 0, 0.1143, 0], ["N", "2a", 0.3489, 0.2905, 0.2869], ["H", "2a", 0.0808, 0.2003, 0.3741], ["H", "2a", 0.0963, 0.2431, 0.5713], ["H", "2a", 0.1944, 0.4341, 0.7968], ["H", "2a", 0.241, 0.4418, 0.4703], ["H", "2a", 0.3854, 0.2973, 0.9666], ["H", "2a", 0.4359, 0.2198, 0.8458], ["H", "2a", 0.3986, 0.3422, 0.6518], ["H", "2a", 0.504, 0.195, 0.5965], ["H", "2a", 0.6319, 0.3814, 0.4843], ["H", "2a", 0.6351, 0.3802, 0.2163], ["H", "2a", 0.687, 0.0082, 0.4249], ["H", "2a", 0.8653, 0.3963, 0.8565], ["H", "2a", 0.9165, 0.3131, 0.7379], ["H", "2a", 0.9466, 0.0851, 0.836], ["Pt", "2a", 0.1712, 0.2002, 0.1463], ["C", "2a", 0.0437, 0.3559, 0.8156], ["C", "2a", 0.0581, 0.144, 0.907], ["C", "2a", 0.256, 0.2555, 0.8889], ["C", "2a", 0.262, 0.2752, 0.3774], ["C", "2a", 0.3438, 0.2787, 0.5805], ["C", "2a", 0.3811, 0.3516, 0.4786], ["O", "2a", 0.5748, 0.3867, 0.2876], ["O", "2a", 0.7922, -0.0106, 0.5019], ["Cl", "2a", 0.4214, 0.0153, 0.226], ["Cl", "2a", 0.9091, 0.3923, 0.0866]], "relaxed_in": "r²SCAN+rVV10", "starting_structure": "a measured one from the Crystallography Open Database"}, "values": {"r²SCAN_gap_without_the_coupling_eV": 3.17, "r²SCAN_gap_with_the_coupling_eV": 2.92, "valence_top_at": "near k = (0.5, 0.33, 0)", "conduction_bottom_at": "near k = (0.08, 0, −0.25)", "valence_spin_splitting_meV": 10, "valence_spin_splitting_coefficient_α_eV_Å": "under 0.05", "conduction_spin_splitting_meV": 14, "conduction_spin_splitting_coefficient_α_eV_Å": 0.13}, "ground_state": {"method": "r²SCAN+rVV10", "program": "dft", "energy_above_hull_meV_per_atom": 320, "magnetic_order": "none"}, "notes_on_the_results": {"notes": ["Without the coupling, neither edge is a threefold level that lies clear of the other bands, so no split-off energy is given.", "Spins at the valence edge: the band's two branches lie 9.5 meV apart. The edge lies 0.101 Å⁻¹ from the zone-boundary point k = (0.5, 0.5, 0), where time reversal makes them meet, and 1.3 meV higher than the band there. Near that point they have no splitting that is linear in k, or one with a coefficient under 0.05 eV Å. The fit gives about 0.049, which is too small to be resolved here.", "Spins at the conduction edge: the band's two branches lie 14 meV apart. The edge lies 0.159 Å⁻¹ from Γ, where time reversal makes them meet, and 2.4 meV lower than the band there. Near Γ they part by 2αk, with a linear coefficient α of 0.13 eV Å along [3 0 2], 0.05 along [0 1 0], and next to nothing at right angles to both. The edge was found in a direction in which α is under 0.05 eV Å. The spins mix Rashba's pattern with Dresselhaus's. Their component along any one axis makes up at most 82% of their squared length, with each direction of k weighted by its splitting squared. Rashba's pattern makes up 62% of the spins' squared length, with the same weights.", "The remaining notes are on the crystal's structure and ground state.", "The crystal's relaxation moved far from the starting structure.", "Its volume ends 6% smaller than in the measured structure from which it began. The calculation leaves out thermal and zero-point expansion."]}, "run_times": {"this_property": ["r²SCAN single point, 2 runs (54 atoms): 24 s (20 k-points) and 33 s (84 k-points) on 16 vCPUs (Intel Xeon).", "r²SCAN single point with band energies, 3 runs (54 atoms, 20 k-points): from 16 s (bands at 50 k-points) to 42 s (bands at 75 k-points) on 16 vCPUs, summing to 83 s.", "r²SCAN+SOC single point with band energies (54 atoms, 20 k-points, with a search for the band edges over many further k-points): 2.4 min on 16 vCPUs (Intel Xeon).", "Together these used 76 vCPU-minutes."]}}